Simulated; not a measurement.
{"formula": "La2CuTe4", "space_group": "P2_1", "property": "band gap", "method": {"name": "HSE06, without phonons or spin–orbit coupling, but for the values that name the coupling", "program": "dft", "known_error": "In our tests HSE06 closed several narrow gaps, of up to 0.3 eV, and an optical one of 0.75 eV. A zero can also be false where the real crystal has a lower symmetry."}, "notes": ["The calculation keeps the crystal's symmetry, so it could miss a gap that needs orbitals or charges to order, or atoms to pair."], "caution": "The crystal's structure or ground state is in some doubt; see the notes after the results.", "values": {"band_gap_eV": 0.0, "band_gap_with_spin_orbit_eV": 0.0}, "structure": {"cell": {"a": 6.422, "b": 8.557, "c": 7.695, "beta": 90.29}, "sites": [["La", "2a", 0.0029, 0, 0.2288], ["La", "2a", 0.4947, 0.8814, 0.7615], ["Cu", "2a", 0.2002, 0.6555, 0.4199], ["Te", "2a", 0.0072, 0.8538, 0.6161], ["Te", "2a", 0.248, 0.6897, 0.0896], ["Te", "2a", 0.2534, 0.1917, 0.9207], ["Te", "2a", 0.4847, 0.5325, 0.6198]], "relaxed_in": "r²SCAN+rVV10", "starting_structure": "a calculated one from the Materials Project"}, "ground_state": {"method": "r²SCAN+rVV10", "program": "dft", "energy_above_hull_meV_per_atom": 39, "band_gap_eV": 0.0, "band_gap_with_spin_orbit_eV": 0.0, "magnetic_order": "none"}, "notes_on_the_results": {"notes": ["When HSE06 is made self-consistent with spin–orbit coupling, there is still no gap.", "The remaining notes are on the crystal's structure and ground state.", "Learned potentials relaxed some other structures of this formula and put them higher, and DFT didn't calculate them, so one may still be lower."]}, "run_times": {"this_property": ["HSE06 single point with band energies (14 atoms, 40 k-points, bands at 7 k-points): 4.6 min on 32 vCPUs (AMD EPYC).", "HSE06 single point (14 atoms, 40 k-points): 4.0 min on 32 vCPUs (AMD EPYC).", "r²SCAN+SOC single point with band energies (14 atoms, 72 k-points, with a search for the band edges over many further k-points): 54 s on 16 vCPUs (AMD EPYC).", "HSE06+SOC single point with band energies (14 atoms, 40 k-points, bands at 3 k-points): 12 min on 16 vCPUs (AMD EPYC).", "r²SCAN single point (14 atoms, 24 k-points): 20 s on 4 vCPUs (AMD EPYC).", "r²SCAN single point (14 atoms, 210 k-points): 32 s on 16 vCPUs (AMD EPYC).", "r²SCAN single point with band energies (14 atoms, 108 k-points, bands at 168 k-points): 66 s on 16 vCPUs (AMD EPYC).", "Together these used 8.5 vCPU-hours."]}}